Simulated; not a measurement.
{"formula": "Y3Ag", "space_group": "P4/mmm", "property": "magnetic moments under pressure", "method": {"name": "r²SCAN, from cells of slightly less and more volume with the shape and atoms relaxed, at 0 K", "program": "dft", "known_error": "In our tests of r²SCAN on three strongly magnetic metals, the net moment's fall with pressure was within 12% of the measured one in two of them, but three times too small in YFe₂, and in 29 crystals whose d ln m/d ln V was 1 or more, another meta-GGA found no magnetic order in half, and typically differed by a factor of two in the rest."}, "notes": ["The remaining notes are on the crystal's structure and ground state.", "r²SCAN can give a metal moments that are too large, or that the real one lacks, and can choose the wrong order."], "caution": "The crystal's structure or ground state is in some doubt; see the notes after the results.", "structure": {"cell": {"a": 3.639, "c": 8.754}, "sites": [["Y", "1a", 0, 0, 0], ["Y", "2h", 0.5, 0.5, 0.2943], ["Ag", "1b", 0, 0, 0.5]], "relaxed_in": "r²SCAN", "starting_structure": "a calculated one from the Alexandria database"}, "values": {"log_moment_slope_with_log_volume": -0.4, "hydrostatic_bulk_modulus_GPa": 50.3}, "ground_state": {"method": "r²SCAN", "program": "dft", "energy_above_hull_meV_per_atom": 49, "magnetic_order": "ferromagnetic", "kind_of_order_is_decided_in_this_method": false}, "notes_on_the_results": {"notes": ["With 2% less and more volume (steps of 0.02 in ln V), and the shape and atoms relaxed, in the same magnetic order, the pressure changes by +1.04 and −0.97 GPa, which is a bulk modulus of 50.3 GPa. Each 1% of volume changes a by 0.33% and c by 0.34%.", "The integral of the spin density's size, which is 0.62 μB per atom, changes by +0.81% when squeezed and by −0.78% when stretched, so d ln m/d ln V is −0.40. The net moment changes by +0.023 and −0.021 μB per formula unit.", "The remaining notes are on the crystal's structure and ground state.", "The magnetic order is undecided, since the lowest states are too close to rank with confidence."]}, "run_times": {"this_property": ["r²SCAN relaxation in a fixed cell, 5 runs (4 atoms, 1,800 k-points, spin-polarised): from 15 s (1 step) to 42 s (3 steps) on 16 vCPUs, summing to 2.0 min."]}}